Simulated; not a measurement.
{"formula": "Bi4Se3S3", "space_group": "Pmc2_1", "property": "large polarons", "method": {"name": "r²SCAN+rVV10, by Fröhlich's model and Feynman's solution of it, from the band masses, the Born charges and the vibrations at Γ, with the response to a field in r²SCAN", "program": "dft", "known_error": "In our tests on six simple semiconductors and halides, the electrons' coupling lay within 20% of the value that follows from measurements in five (listed by Devreese, arXiv:cond-mat/0004497) and was half of it in CuCl (whose measured phonon we took from memory), and holes, edges of d or f bands and compounds of Pb, Bi or Po weren't tested."}, "notes": ["Spin–orbit coupling is left out. Where an edge is made of the levels of Bi or Se, other than s levels, it can change that carrier's mass severalfold, and the other values change with the mass.", "Masses are in electron masses, at the polar phonons' energy from each band edge, and α is the Fröhlich coupling. The model leaves out short-range forces, which can trap a carrier whatever its α.", "Here k is in the reciprocal vectors of the cell that is given.", "The remaining notes are on the crystal's structure and ground state.", "Without spin–orbit coupling, the gap in r²SCAN+rVV10 of a compound of Pb, Bi or Po can be far wider than the real one, as it is in PbTe and Bi₂Te₃.", "With spin–orbit coupling a gap in r²SCAN+rVV10 is usually too narrow, so it needn't be nearer the real one than the gap without."], "caution": "Some of these results are doubtful; see the notes after them.", "structure": {"cell": {"a": 4.062, "b": 11.312, "c": 11.572}, "sites": [["Bi", "2a", 0, 0.0877, 0], ["Bi", "2a", 0, 0.2911, 0.3265], ["Bi", "2b", 0.5, 0.2114, 0.6505], ["Bi", "2b", 0.5, 0.4215, 0.9702], ["Se", "2a", 0, 0.0469, 0.7099], ["Se", "2a", 0, 0.3846, 0.5433], ["Se", "2b", 0.5, 0.1177, 0.4337], ["S", "2a", 0, 0.3075, 0.8651], ["S", "2b", 0.5, 0.1991, 0.1063], ["S", "2b", 0.5, 0.4456, 0.2738]], "relaxed_in": "r²SCAN+rVV10", "starting_structure": "a calculated one from the Materials Project"}, "values": {"electron_frohlich_coupling": 1.11, "electron_polaron_binding_meV": 25, "electron_polaron_mass_m_e": null, "hole_frohlich_coupling": 1.28, "hole_polaron_binding_meV": 28, "hole_polaron_mass_m_e": 0.99, "mean_longitudinal_polar_phonon_meV": 22}, "ground_state": {"method": "r²SCAN+rVV10", "program": "dft", "energy_above_hull_meV_per_atom": 11, "magnetic_order": "none"}, "notes_on_the_results": {"notes": ["ε∞ is 13.60 and ε₀ is 70.7, and 1/ε∞ − 1/ε₀, as a mean over directions, is 0.0575. The longitudinal polar modes that screen most lie between 13 and 33 meV.", "Electrons, at a point near k = (0, 0.18, 0): the conductivity mass is 0.56, and α uses ⟨√m⟩² = 0.58. Summed over the polar modes, α is 1.11, and with a mean phonon of 22 meV the length √(ħ/2mω) is 17.2 Å. The polaron is bound by 25.0 meV, and its mass is 0.70. With the band's anisotropy, the coupling adds to the polaron's mass, to first order, as α = 1.24 would in a round band. By direction and band, the masses run from about 0.38 to 1.7 or more, so one mass stands for them only roughly. The conductivity mass and the polaron's mass are unsure, since they depend on how the band is interpolated and averaged between the calculated directions. So the polaron's mass counts as no value. Another valley at a point near k = (0.28, 0, 0.35), 0.15 eV further from the gap, is left out.", "Holes, at a point near k = (0, 0.22, 0): the conductivity mass is 0.77, and α uses ⟨√m⟩² = 0.77. Summed over the polar modes, α is 1.28, and with a mean phonon of 22 meV the length √(ħ/2mω) is 15.1 Å. The polaron is bound by 28.4 meV, and its mass is 0.99. By direction and band, the masses run from about 0.44 to 1.7 or more, so one mass stands for them only roughly.", "Each band within 0.12 eV of an edge is calculated out to 0.4 Å⁻¹ from it, and interpolated smoothly between the calculated directions. The conductivity mass is from the carriers' mean squared speed in those bands, by Boltzmann's weights. Their kT is set to two fifths of the phonons' energy, so that a parabolic band's current would be carried at that energy.", "For the coupling and the range of masses, a band is taken as a parabola in each direction, which understates α and the polaron's mass where it flattens further out. Where it doesn't reach the phonons' energy, the parabola is fitted where it comes nearest to that, and is rough. In the coupling, a split-off band counts by its Boltzmann factor at 300 K, or is left out if it's over 0.04 eV away and flat in some direction. A polaron's mass is the conductivity mass times the factor that Feynman's whole solution gives for the ellipsoid that best fits its band.", "The lowest vibration at Γ, at 17 cm⁻¹, is too near zero to tell whether the crystal would distort.", "With so narrow a calculated gap, ε∞ and a light band's mass can be far off, and the polarons' values with them."]}, "run_times": {"this_property": ["r²SCAN+rVV10 finite-difference Γ-point phonons with their ground state (20 atoms, 40 k-points): 4.7 min on 16 vCPUs (AMD EPYC).", "r²SCAN DFPT permittivity and Born charges with their ground state (20 atoms, 40 k-points, further k-points of its own for the field's response): 3.5 min on 16 vCPUs (AMD EPYC).", "r²SCAN+rVV10 single point with band energies, 7 runs (20 atoms, 20 k-points): from 14 s (bands at 1 k-point) to 3.3 min (bands at 99 k-points) on 4 vCPUs, summing to 8.6 min.", "Together these used 2.8 vCPU-hours."]}}